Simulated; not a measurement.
{"formula": "Zr2Rh", "space_group": "Cmcm", "property": "magnetic ground state among collinear orders", "method": {"name": "r²SCAN", "program": "dft", "known_error": "On metals with no moment on V to Ni or in an f shell in our tests, it told rightly whether a magnet has a net moment or is an antiferromagnet in 4 of 7, gave moments to 7 of 18 that have no magnetic order, and made weak magnets' moments several times too large. Its competing phases and elements may have used any of our builds. Put on one zero, their energies agreed within 0.13 meV per atom in nine of ten, but about one magnetic run in fifty ended in another state."}, "notes": ["The moments are spins alone, and a site's is that within a sphere whose radius is about 0.4 of its atom's shortest bond.", "A label such as Zr2 counts that element's sites, in the structure's order."], "caution": "Some of these results are doubtful; see the notes after them.", "structure": {"cell": {"a": 3.439, "b": 14.195, "c": 4.712}, "sites": [["Zr", "4c", 0, 0.0766, 0.25], ["Zr", "4c", 0, 0.7616, 0.25], ["Rh", "4c", 0, 0.4212, 0.25]], "relaxed_in": "r²SCAN", "starting_structure": "a calculated one from the Alexandria database"}, "values": {"magnetic_order": "ferromagnetic", "kind_of_order_is_decided_in_this_method": false, "net_moment_μB_per_formula_unit": 0.15, "magnetisation_T": 0.03, "site_moments_μB": {"Zr2": 0.11}, "spin_polarisation_at_fermi_level_percent": -10, "list_of_orders": [{"order": "parallel spins", "energy_meV_per_magnetic_atom": 0}, {"order": "no moments", "energy_meV_per_magnetic_atom": 1.8}]}, "ground_state": {"method": "r²SCAN", "program": "dft", "energy_above_hull_meV_per_atom": 45}, "notes_on_the_results": {"notes": ["By their coarse meshes of k-points, the list's energies can be several meV off.", "The polarisation is averaged over about 0.1 eV, and is negative since it favours the minority spin.", "The crystal lies 45 meV per atom above another structure of this formula, one built by analogy with a form of Ti₂Rh, in space group I4/mmm.", "Another structure of this formula, a measured one (COD 1524522) in space group I4/mcm, lies 38 meV per atom below the crystal.", "The magnetic order is undecided, since the lowest states are too close to rank with confidence. The values are for one of them. DFT often gives a metal weak moments that the real one lacks, so this one's may not be real.", "No state is clearly lower than this one, of those found from seven collinear starts. The list's distances and energies, per magnetic atom, are from rougher runs with fewer k-points, on the structure relaxed from parallel spins. With the two compared states relaxed and with the full k-points, the best other state lies 1.1 meV per magnetic atom higher. One rougher run, whose opposed spins are slight within the atomic spheres, ended 1.1 meV per magnetic atom above parallel spins, and isn't counted among the other states. The atoms that count as magnetic here are half of the Zr."]}}